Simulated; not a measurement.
{"material": "PdZn on 4H-SiC(0001)", "family": "contacts to silicon carbide", "design": {"semiconductor": "4H-SiC", "face": "(0001)", "contact": "PdZn"}, "name": "PdZn on 4H-SiC(0001)", "semiconductor": "4H-SiC", "semiconductor_face": "(0001)", "contact": "PdZn", "contact_structure": "relaxed from COD 1538775", "contact_space_group": "P4/mmm", "spin": "none, so any magnetic order is left out", "terminating_element": null, "segregated_element": null, "method": "Periodic cells of alternating semiconductor and contact, each with two interfaces and its own orientation of the contact, which takes the strain. The learned potential PET-MAD chose each cell's endings and arrangement. Our DFT code then relaxed all but the semiconductor's middle in r²SCAN (PAW, 480 eV). A barrier joins r²SCAN's Fermi level to the bulk's HSE06 band edges through the electrostatic potential in that middle, with spin–orbit coupling in the valence edge. It is the named face's, and the interface energy is the mean of that face's and the opposite one's. The interface energy is against the bulk semiconductor and the strained contact, whose strain energy is the learned potential's, at the chemical potentials given, which are in the middle of any range that is left free, and against the pure element for any added atoms. That with no reservoir has each cell at the potentials that favour it least, of those that the two crystals allow. A relaxation has settled once its forces are under 0.12 eV/Å and the next step promises under 0.03 eV, or once they are under 0.35 eV/Å and two steps have gained under 0.03 eV.", "check_against_measurements": {"summary": "This method failed its comparison with measurements on such contacts. Against 8 published barriers of cleanly laid or reacted contacts on bare 6H-SiC, it was 0.39 eV off (root mean square), and 0.18 eV too high on average. Seven more, on oxygen-covered 3C-SiC, were 0.71 eV too low. Over all 15, the difference between two contacts was 0.51 eV off, which is worse than the 0.41 eV of predicting none, and had the right sign in only 12 of 23 pairs that differ by 0.2 eV or more. Most compounds, and interface energies, are unchecked. The calculated gaps are 0.11 to 0.14 eV under the measured ones in Hara's thesis (Kyoto University). So these values are this method's, and aren't known to be a real contact's.", "properties": {}}, "notes": ["on this polar face the barrier is rough, as the potential's slope in the semiconductor's middle is followed in a straight line to the face", "every interface is clean and at 0 K; the search lets the outer 3 to 4 Å of each crystal mix, which for a reactive metal can take up most or all of the contact, as that may be only 11 Å thick", "the search is short and can miss the lowest arrangement, and the barriers have no image lowering or band bending", "the k-mesh is shifted to leave out the zone's centre, so states at a band's very edge aren't sampled; a negative barrier means that the Fermi level lies in the band, and its size is rough", "VASP supplied the band edges' small steps from the k-mesh to the true extrema, and the spin–orbit shift", "the search could add or remove outer atoms, so the element that meets the contact needn't be the one that usually ends this face"], "electron_barrier_eV": 1.7, "hole_barrier_eV": 1.44, "hse06_band_gap_eV": 3.14, "interface_energy_J_per_m2": 1.78, "interface_energy_with_no_reservoir_J_per_m2": 2.49, "values_are": "means over the cells", "cells_without_a_result": 0, "barrier_standard_error_eV": 0.16, "barrier_standard_error_is": "from the 0.27 eV by which such a contact's cells usually scatter", "chemical_potentials_against_the_elements_eV": {"Si": -0.36, "C": -0.36, "Pd": -0.6, "Zn": -0.6}, "cells": [{"contact_face": "(110)", "contact_strains_percent": [5.2, -0.2], "area_angstrom2": 57.4, "formula": "C63Pd29Si70Zn25", "electron_barrier_eV": 1.75, "hole_barrier_eV": 1.39, "interface_energy_J_per_m2": 1.78, "rough_electron_barrier_at_the_opposite_face_eV": 1.45, "k_mesh": [4, 4, 1], "largest_force_eV_per_angstrom": 0.059, "relaxation_settled": true, "thickest_mixed_layer_angstrom": 0.2, "contact_atoms": 54, "contact_atoms_over_3.6_angstrom_from_the_semiconductors": 34, "structure_from_the_learned_potential": {"lattice_angstrom": [[-1.538, 7.991, 0.0], [-6.152, -5.327, 0.0], [-2.153, 0.631, 38.576]], "species": ["Pd", "Zn", "Pd", "Pd", "Zn", "Pd", "Zn", "Zn", "Zn", "Pd", "Pd", "Pd", "Pd", "Pd", "Si", "Si", "Zn", "Si", "Si", "Si", "Si", "C", "C", "C", "C", "C", "C", "C", "Si", "Si", "Si", "Si", "Si", "Si", "Si", "C", "C", "C", "C", "C", "C", "C", "Si", "Si", "Si", "Si", "Si", "Si", "Si", "C", "C", "C", "C", "C", "C", "C", "Si", "Si", "Si", "Si", "Si", "Si", "Si", "C", "C", "C", "C", "C", "C", "C", "Si", "Si", "Si", "Si", "Si", "Si", "Si", "C", "C", "C", "C", "C", "C", "C", "Si", "Si", "Si", "Si", "Si", "Si", "Si", "C", "C", "C", "C", "C", "C", "C", "Si", "Si", "Si", "Si", "Si", "Si", "Si", "C", "C", "C", "C", "C", "C", "C", "Si", "Si", "Si", "Si", "Si", "Si", "Si", "C", "C", "C", "C", "C", "C", "C", "Si", "Si", "Si", "Si", "Si", "Si", "Si", "C", "C", "C", "C", "C", "C", "C", "Si", "Si", "Si", "Si", "Si", "Si", "Si", "Pd", "Pd", "Zn", "Zn", "Zn", "Si", "Pd", "Pd", "Zn", "Pd", "Pd", "Zn", "Zn", "Pd", "Zn", "Pd", "Pd", "Pd", "Pd", "Pd", "Zn", "Zn", "Zn", "Zn", "Pd", "Pd", "Pd", "Pd", "Zn", "Zn", "Zn", "Zn", "Pd", "Pd", "Pd", "Pd", "Zn", "Zn", "Zn", "Zn"], "cartesian_positions_angstrom": [[-1.737, 2.333, -15.983], [-6.55, -0.653, -16.006], [-2.506, 6.358, -15.949], [-4.564, -2.415, -15.953], [-5.856, -4.697, -15.93], [-5.27, 1.638, -15.864], [-3.172, -0.079, -15.786], [-3.931, 4.096, -15.776], [-3.424, 2.194, -14.098], [-1.887, 4.349, -13.998], [-1.364, 0.501, -13.838], [-2.752, -1.998, -13.764], [-5.995, 3.57, -13.767], [-5.174, -0.802, -13.767], [-3.256, 0.094, -12.402], [-4.558, -2.594, -12.355], [-1.396, 2.57, -12.35], [-7.53, 2.43, -12.228], [-2.688, 5.581, -12.214], [-4.897, 2.188, -12.2], [-6.384, 0.233, -12.154], [-3.092, 0.004, -10.472], [-4.61, -2.652, -10.464], [-3.049, 5.331, -10.393], [-4.633, 2.634, -10.385], [-7.665, 2.68, -10.361], [-1.531, 2.656, -10.352], [-6.184, -0.012, -10.31], [-4.609, 4.432, -9.829], [-3.059, 1.776, -9.79], [-1.54, -0.871, -9.79], [-4.616, -0.883, -9.79], [-6.157, -3.534, -9.777], [-1.544, 4.399, -9.726], [-6.162, 1.768, -9.688], [-4.614, 4.438, -7.918], [-1.544, -0.881, -7.897], [-4.609, -0.894, -7.897], [-3.08, 1.764, -7.89], [-6.137, -3.547, -7.883], [-1.549, 4.436, -7.849], [-6.153, 1.774, -7.83], [-3.074, -1.78, -7.26], [-1.534, 0.893, -7.253], [-3.084, 3.541, -7.249], [-6.151, -1.776, -7.242], [-6.147, 3.558, -7.238], [-4.607, 0.879, -7.237], [-1.549, 6.213, -7.23], [-1.536, 0.889, -5.356], [-3.082, 3.548, -5.354], [-6.15, -1.775, -5.35], [-1.543, 6.217, -5.343], [-3.075, -1.779, -5.361], [-4.611, 0.882, -5.347], [-6.148, 3.555, -5.348], [-6.15, -3.551, -4.724], [-1.541, 4.437, -4.725], [-4.612, -0.891, -4.723], [-6.151, 1.775, -4.724], [-1.541, -0.886, -4.724], [-3.075, 1.774, -4.724], [-4.613, 4.44, -4.722], [-6.152, -3.552, -2.836], [-1.538, 4.44, -2.836], [-4.614, -0.888, -2.836], [-6.152, 1.776, -2.836], [-1.538, -0.888, -2.836], [-3.076, 1.776, -2.836], [-4.614, 4.44, -2.836], [-4.614, -2.664, -2.205], [-6.152, 0.0, -2.205], [-3.076, 0.0, -2.205], [-4.614, 2.664, -2.205], [0.0, 0.0, -2.205], [-1.538, 2.664, -2.205], [-3.076, 5.327, -2.205], [-4.614, -2.664, -0.312], [-6.152, 0.0, -0.312], [-3.076, 0.0, -0.312], [-4.614, 2.664, -0.312], [0.0, 0.0, -0.312], [-1.538, 2.664, -0.312], [-3.076, 5.327, -0.312], [-6.152, -3.552, 0.312], [-1.538, 4.44, 0.312], [-4.614, -0.888, 0.312], [-6.152, 1.776, 0.312], [-1.538, -0.888, 0.312], [-3.076, 1.776, 0.312], [-4.614, 4.44, 0.312], [-6.152, -3.552, 2.199], [-1.538, 4.44, 2.199], [-4.614, -0.888, 2.199], [-6.152, 1.776, 2.199], [-1.538, -0.888, 2.199], [-3.076, 1.776, 2.199], [-4.614, 4.44, 2.199], [-1.538, 0.888, 2.83], [-3.076, 3.552, 2.83], [-6.152, -1.776, 2.83], [-1.538, 6.215, 2.83], [-3.076, -1.776, 2.83], [-4.614, 0.888, 2.83], [-6.152, 3.552, 2.83], [-1.539, 0.89, 4.729], [-3.076, 3.553, 4.727], [-6.151, -1.775, 4.724], [-1.535, 6.215, 4.725], [-3.073, -1.777, 4.724], [-4.611, 0.89, 4.727], [-6.154, 3.555, 4.728], [-6.156, -3.548, 5.356], [-1.538, 4.438, 5.349], [-4.61, -0.89, 5.343], [-6.149, 1.779, 5.348], [-1.535, -0.888, 5.345], [-3.076, 1.781, 5.359], [-4.615, 4.438, 5.354], [-1.534, -0.89, 7.229], [-4.606, -0.894, 7.227], [-6.148, 1.783, 7.235], [-1.536, 4.438, 7.238], [-4.616, 4.436, 7.247], [-6.158, -3.546, 7.252], [-3.076, 1.785, 7.257], [-6.143, 0.001, 7.838], [-3.071, -0.0, 7.855], [-7.689, 2.664, 7.867], [-3.074, 5.326, 7.865], [-4.615, -2.665, 7.88], [-4.62, 2.666, 7.899], [-1.541, 2.673, 7.903], [-6.134, -0.0, 9.713], [-3.073, -0.003, 9.742], [-1.542, 7.991, 9.756], [-3.071, 5.334, 9.754], [-4.62, -2.672, 9.78], [-4.631, 2.666, 9.823], [-1.554, 2.684, 9.832], [-4.608, -0.877, 10.383], [-1.54, -0.885, 10.387], [-6.197, 1.737, 10.425], [-1.52, 4.506, 10.426], [-3.098, 1.749, 10.448], [-4.607, 4.464, 10.448], [-6.157, -3.564, 10.451], [-7.14, 0.323, 12.603], [-3.394, 0.994, 12.735], [-2.221, 3.304, 12.781], [-4.924, -1.388, 12.774], [-5.661, 2.622, 12.788], [-1.45, -0.721, 12.774], [-4.366, 4.922, 12.788], [-6.313, -3.766, 12.813], [-5.286, 0.612, 14.681], [-3.055, -1.015, 14.712], [-7.511, 2.218, 14.731], [-2.584, 5.223, 14.754], [-4.537, -3.37, 14.736], [-6.621, -1.68, 14.768], [-1.842, 1.348, 14.813], [-3.976, 2.936, 14.806], [-4.337, 4.955, 16.724], [-3.576, 0.932, 16.737], [-6.241, -3.72, 16.721], [-7.012, 0.283, 16.742], [-1.443, -0.719, 16.786], [-2.214, 3.285, 16.762], [-4.88, -1.375, 16.698], [-5.703, 2.603, 16.709], [-3.98, 2.946, 18.702], [-3.2, -1.057, 18.718], [-7.381, 2.282, 18.72], [-6.605, -1.72, 18.707], [-2.598, 5.274, 18.724], [-1.829, 1.282, 18.716], [-4.521, -3.382, 18.705], [-5.286, 0.614, 18.703], [-3.593, 0.947, 20.666], [-4.364, 4.949, 20.682], [-6.967, 0.289, 20.68], [-6.221, -3.731, 20.69], [-2.211, 3.276, 20.636], [-1.43, -0.71, 20.675], [-5.682, 2.617, 20.758], [-4.906, -1.387, 20.746]]}, "structure_relaxed_in_r2scan": {"lattice_angstrom": [[-1.538, 7.991, 0.0], [-6.152, -5.327, 0.0], [-2.173, 0.638, 38.541]], "species": ["Pd", "Zn", "Pd", "Pd", "Zn", "Pd", "Zn", "Zn", "Zn", "Pd", "Pd", "Pd", "Pd", "Pd", "Si", "Si", "Zn", "Si", "Si", "Si", "Si", "C", "C", "C", "C", "C", "C", "C", "Si", "Si", "Si", "Si", "Si", "Si", "Si", "C", "C", "C", "C", "C", "C", "C", "Si", "Si", "Si", "Si", "Si", "Si", "Si", "C", "C", "C", "C", "C", "C", "C", "Si", "Si", "Si", "Si", "Si", "Si", "Si", "C", "C", "C", "C", "C", "C", "C", "Si", "Si", "Si", "Si", "Si", "Si", "Si", "C", "C", "C", "C", "C", "C", "C", "Si", "Si", "Si", "Si", "Si", "Si", "Si", "C", "C", "C", "C", "C", "C", "C", "Si", "Si", "Si", "Si", "Si", "Si", "Si", "C", "C", "C", "C", "C", "C", "C", "Si", "Si", "Si", "Si", "Si", "Si", "Si", "C", "C", "C", "C", "C", "C", "C", "Si", "Si", "Si", "Si", "Si", "Si", "Si", "C", "C", "C", "C", "C", "C", "C", "Si", "Si", "Si", "Si", "Si", "Si", "Si", "Pd", "Pd", "Zn", "Zn", "Zn", "Si", "Pd", "Pd", "Zn", "Pd", "Pd", "Zn", "Zn", "Pd", "Zn", "Pd", "Pd", "Pd", "Pd", "Pd", "Zn", "Zn", "Zn", "Zn", "Pd", "Pd", "Pd", "Pd", "Zn", "Zn", "Zn", "Zn", "Pd", "Pd", "Pd", "Pd", "Zn", "Zn", "Zn", "Zn"], "cartesian_positions_angstrom": [[-1.721, 2.311, -15.948], [-6.535, -0.661, -16.006], [-2.47, 6.368, -15.914], [-4.563, -2.417, -15.937], [-5.833, -4.703, -15.934], [-5.235, 1.621, -15.835], [-3.159, -0.086, -15.794], [-3.917, 4.093, -15.762], [-3.424, 2.238, -14.062], [-1.846, 4.338, -13.994], [-1.364, 0.477, -13.83], [-2.751, -2.01, -13.761], [-6.009, 3.598, -13.767], [-5.127, -0.746, -13.768], [-3.247, 0.122, -12.373], [-4.572, -2.568, -12.351], [-1.418, 2.547, -12.345], [-7.492, 2.442, -12.224], [-2.702, 5.538, -12.213], [-4.908, 2.195, -12.2], [-6.416, 0.217, -12.16], [-3.094, 0.004, -10.46], [-4.613, -2.646, -10.464], [-3.049, 5.334, -10.386], [-4.642, 2.633, -10.381], [-7.666, 2.67, -10.36], [-1.536, 2.655, -10.346], [-6.186, -0.009, -10.311], [-4.615, 4.434, -9.832], [-3.066, 1.777, -9.787], [-1.544, -0.873, -9.781], [-4.621, -0.882, -9.787], [-6.158, -3.537, -9.783], [-1.544, 4.401, -9.724], [-6.164, 1.766, -9.682], [-4.616, 4.44, -7.917], [-1.546, -0.879, -7.889], [-4.614, -0.89, -7.892], [-3.085, 1.768, -7.884], [-6.139, -3.548, -7.882], [-1.55, 4.437, -7.847], [-6.157, 1.775, -7.827], [-3.079, -1.778, -7.26], [-1.537, 0.897, -7.253], [-3.087, 3.546, -7.249], [-6.153, -1.777, -7.243], [-6.149, 3.561, -7.24], [-4.611, 0.881, -7.236], [-1.551, 6.214, -7.231], [-1.537, 0.89, -5.355], [-3.084, 3.549, -5.352], [-6.151, -1.775, -5.349], [-1.546, 6.217, -5.342], [-3.076, -1.779, -5.359], [-4.613, 0.883, -5.345], [-6.15, 3.556, -5.348], [-6.151, -3.55, -4.724], [-1.542, 4.438, -4.726], [-4.613, -0.891, -4.724], [-6.153, 1.776, -4.725], [-1.542, -0.886, -4.724], [-3.077, 1.775, -4.724], [-4.615, 4.44, -4.723], [-6.152, -3.552, -2.836], [-1.538, 4.44, -2.836], [-4.614, -0.888, -2.836], [-6.152, 1.776, -2.836], [-1.538, -0.888, -2.836], [-3.076, 1.776, -2.836], [-4.614, 4.44, -2.836], [-4.614, -2.664, -2.205], [-6.152, 0.0, -2.205], [-3.076, 0.0, -2.205], [-4.614, 2.664, -2.205], [0.0, 0.0, -2.205], [-1.538, 2.664, -2.205], [-3.076, 5.327, -2.205], [-4.614, -2.664, -0.312], [-6.152, 0.0, -0.312], [-3.076, 0.0, -0.312], [-4.614, 2.664, -0.312], [0.0, 0.0, -0.312], [-1.538, 2.664, -0.312], [-3.076, 5.327, -0.312], [-6.152, -3.552, 0.312], [-1.538, 4.44, 0.312], [-4.614, -0.888, 0.312], [-6.152, 1.776, 0.312], [-1.538, -0.888, 0.312], [-3.076, 1.776, 0.312], [-4.614, 4.44, 0.312], [-6.152, -3.552, 2.199], [-1.538, 4.44, 2.199], [-4.614, -0.888, 2.199], [-6.152, 1.776, 2.199], [-1.538, -0.888, 2.199], [-3.076, 1.776, 2.199], [-4.614, 4.44, 2.199], [-1.538, 0.888, 2.83], [-3.076, 3.552, 2.83], [-6.152, -1.776, 2.83], [-1.538, 6.215, 2.83], [-3.076, -1.776, 2.83], [-4.614, 0.888, 2.83], [-6.152, 3.552, 2.83], [-1.54, 0.893, 4.727], [-3.079, 3.555, 4.725], [-6.152, -1.773, 4.722], [-1.535, 6.217, 4.723], [-3.074, -1.775, 4.721], [-4.612, 0.893, 4.725], [-6.155, 3.558, 4.726], [-6.156, -3.544, 5.357], [-1.54, 4.44, 5.35], [-4.61, -0.887, 5.343], [-6.15, 1.783, 5.349], [-1.535, -0.886, 5.345], [-3.077, 1.783, 5.359], [-4.617, 4.442, 5.356], [-1.533, -0.883, 7.227], [-4.608, -0.885, 7.224], [-6.15, 1.788, 7.236], [-1.541, 4.443, 7.238], [-4.619, 4.444, 7.249], [-6.16, -3.54, 7.253], [-3.078, 1.788, 7.257], [-6.146, 0.006, 7.838], [-3.07, 0.003, 7.855], [-7.691, 2.672, 7.872], [-3.078, 5.336, 7.868], [-4.619, -2.655, 7.88], [-4.62, 2.672, 7.896], [-1.544, 2.679, 7.903], [-6.135, 0.006, 9.714], [-3.063, 0.003, 9.744], [-1.546, 8.002, 9.762], [-3.078, 5.342, 9.755], [-4.626, -2.652, 9.785], [-4.629, 2.676, 9.818], [-1.551, 2.691, 9.84], [-4.608, -0.855, 10.379], [-1.533, -0.882, 10.393], [-6.192, 1.749, 10.408], [-1.526, 4.514, 10.418], [-3.1, 1.76, 10.446], [-4.615, 4.47, 10.454], [-6.155, -3.553, 10.46], [-7.158, 0.276, 12.628], [-3.422, 0.962, 12.718], [-2.212, 3.272, 12.752], [-4.889, -1.393, 12.77], [-5.683, 2.579, 12.754], [-1.435, -0.703, 12.781], [-4.374, 4.884, 12.796], [-6.28, -3.767, 12.838], [-5.289, 0.599, 14.697], [-3.064, -1.03, 14.692], [-7.486, 2.193, 14.725], [-2.59, 5.219, 14.753], [-4.527, -3.384, 14.746], [-6.612, -1.679, 14.734], [-1.846, 1.308, 14.803], [-3.977, 2.906, 14.766], [-4.32, 4.936, 16.71], [-3.575, 0.916, 16.734], [-6.248, -3.716, 16.703], [-7.008, 0.27, 16.74], [-1.447, -0.735, 16.768], [-2.208, 3.268, 16.719], [-4.875, -1.39, 16.686], [-5.7, 2.595, 16.698], [-3.958, 2.942, 18.684], [-3.192, -1.077, 18.71], [-7.389, 2.285, 18.696], [-6.611, -1.735, 18.7], [-2.603, 5.266, 18.707], [-1.824, 1.264, 18.699], [-4.519, -3.388, 18.679], [-5.288, 0.604, 18.692], [-3.592, 0.946, 20.654], [-4.372, 4.937, 20.678], [-6.977, 0.286, 20.658], [-6.212, -3.744, 20.679], [-2.219, 3.268, 20.622], [-1.429, -0.717, 20.656], [-5.677, 2.608, 20.732], [-4.908, -1.393, 20.741]]}}, {"contact_face": "(110)", "contact_strains_percent": [1.0, -5.0], "area_angstrom2": 65.5, "formula": "C64Pd37Si72Zn31", "electron_barrier_eV": 1.67, "hole_barrier_eV": 1.46, "interface_energy_J_per_m2": 1.75, "rough_electron_barrier_at_the_opposite_face_eV": 1.21, "k_mesh": [6, 2, 1], "largest_force_eV_per_angstrom": 0.059, "relaxation_settled": true, "thickest_mixed_layer_angstrom": 0.0, "contact_atoms": 68, "contact_atoms_over_3.6_angstrom_from_the_semiconductors": 50, "structure_from_the_learned_potential": {"lattice_angstrom": [[0.0, 5.327, 0.0], [-12.303, 0.0, 0.0], [3.526, 0.389, 36.88]], "species": ["Pd", "Pd", "Zn", "Zn", "Zn", "Zn", "Zn", "Pd", "Pd", "Pd", "Zn", "Zn", "Pd", "Pd", "Pd", "Pd", "Pd", "Pd", "Si", "Si", "Si", "Si", "Si", "Si", "Si", "Si", "C", "C", "C", "C", "C", "C", "C", "C", "Si", "Si", "Si", "Si", "Si", "Si", "Si", "Si", "C", "C", "C", "C", "C", "C", "C", "C", "Si", "Si", "Si", "Si", "Si", "Si", "Si", "Si", "C", "C", "C", "C", "C", "C", "C", "C", "Si", "Si", "Si", "Si", "Si", "Si", "Si", "Si", "C", "C", "C", "C", "C", "C", "C", "C", "Si", "Si", "Si", "Si", "Si", "Si", "Si", "Si", "C", "C", "C", "C", "C", "C", "C", "C", "Si", "Si", "Si", "Si", "Si", "Si", "Si", "Si", "C", "C", "C", "C", "C", "C", "C", "C", "Si", "Si", "Si", "Si", "Si", "Si", "Si", "Si", "C", "C", "C", "C", "C", "C", "C", "C", "Si", "Si", "Si", "Si", "Si", "Si", "Si", "Si", "C", "C", "C", "C", "C", "C", "C", "C", "Si", "Si", "Si", "Si", "Si", "Si", "Si", "Si", "Pd", "Pd", "Pd", "Pd", "Pd", "Zn", "Zn", "Zn", "Pd", "Zn", "Zn", "Pd", "Zn", "Pd", "Pd", "Zn", "Zn", "Pd", "Zn", "Pd", "Zn", "Zn", "Zn", "Zn", "Zn", "Pd", "Pd", "Pd", "Pd", "Pd", "Zn", "Zn", "Zn", "Zn", "Zn", "Pd", "Pd", "Pd", "Pd", "Pd", "Zn", "Zn", "Zn", "Zn", "Zn", "Pd", "Pd", "Pd", "Pd", "Pd"], "cartesian_positions_angstrom": [[-10.837, 2.389, -13.701], [-3.326, 3.742, -13.668], [-5.819, 4.193, -13.601], [-8.317, 1.915, -13.522], [-10.801, 5.04, -13.559], [-0.907, 3.122, -13.555], [-3.324, 1.127, -13.513], [-5.818, 1.536, -13.535], [-8.273, 4.644, -13.468], [-0.898, 0.449, -13.368], [-9.596, 3.362, -11.706], [-4.685, 2.962, -11.591], [-2.088, 2.482, -11.298], [-10.828, 1.025, -11.268], [-3.038, 5.12, -11.265], [-6.404, 5.261, -11.247], [-12.01, 3.667, -11.228], [-7.303, 2.63, -11.159], [-0.288, 1.618, -9.842], [-1.302, 4.677, -9.812], [-8.992, 1.463, -9.809], [-8.008, 4.489, -9.721], [-10.447, 4.594, -9.721], [-4.7, 4.741, -9.699], [-3.446, 1.613, -9.677], [-5.827, 1.649, -9.654], [-0.02, 1.794, -7.933], [-1.531, 4.448, -7.923], [-9.21, 1.771, -7.915], [-10.752, 4.461, -7.873], [-7.691, 4.415, -7.855], [-4.626, 4.431, -7.846], [-3.09, 1.759, -7.838], [-6.145, 1.759, -7.812], [-12.302, 3.559, -7.289], [-10.771, 0.914, -7.279], [-3.064, 3.551, -7.27], [-1.533, 0.89, -7.25], [-9.226, 3.537, -7.243], [-7.693, 0.871, -7.231], [-6.162, 3.539, -7.227], [-4.615, 0.876, -7.169], [-12.302, 3.554, -5.38], [-1.534, 0.89, -5.359], [-9.23, 3.544, -5.353], [-10.768, 0.897, -5.375], [-6.152, 3.55, -5.342], [-7.693, 0.885, -5.344], [-3.069, 3.554, -5.368], [-4.612, 0.883, -5.308], [-10.768, 4.442, -4.733], [-12.302, 1.781, -4.729], [-7.693, 4.436, -4.717], [-9.232, 1.774, -4.72], [-4.61, 4.432, -4.712], [-6.156, 1.774, -4.709], [-1.533, 4.441, -4.728], [-3.068, 1.779, -4.717], [-10.765, 4.44, -2.836], [-12.303, 1.776, -2.836], [-7.69, 4.44, -2.836], [-9.227, 1.776, -2.836], [-4.614, 4.44, -2.836], [-6.152, 1.776, -2.836], [-1.538, 4.44, -2.836], [-3.076, 1.776, -2.836], [-9.227, 5.327, -2.205], [-10.765, 2.664, -2.205], [-6.152, 5.327, -2.205], [-7.69, 2.664, -2.205], [-3.076, 5.327, -2.205], [-4.614, 2.664, -2.205], [0.0, 0.0, -2.205], [-1.538, 2.664, -2.205], [-9.227, 5.327, -0.312], [-10.765, 2.664, -0.312], [-6.152, 5.327, -0.312], [-7.69, 2.664, -0.312], [-3.076, 5.327, -0.312], [-4.614, 2.664, -0.312], [0.0, 0.0, -0.312], [-1.538, 2.664, -0.312], [-10.765, 4.44, 0.312], [-12.303, 1.776, 0.312], [-7.69, 4.44, 0.312], [-9.227, 1.776, 0.312], [-4.614, 4.44, 0.312], [-6.152, 1.776, 0.312], [-1.538, 4.44, 0.312], [-3.076, 1.776, 0.312], [-10.765, 4.44, 2.199], [-12.303, 1.776, 2.199], [-7.69, 4.44, 2.199], [-9.227, 1.776, 2.199], [-4.614, 4.44, 2.199], [-6.152, 1.776, 2.199], [-1.538, 4.44, 2.199], [-3.076, 1.776, 2.199], [-12.303, 3.552, 2.83], [-1.538, 0.888, 2.83], [-9.227, 3.552, 2.83], [-10.765, 0.888, 2.83], [-6.152, 3.552, 2.83], [-7.69, 0.888, 2.83], [-3.076, 3.552, 2.83], [-4.614, 0.888, 2.83], [-12.307, 3.556, 4.722], [-1.541, 0.888, 4.726], [-9.223, 3.554, 4.722], [-10.766, 0.896, 4.72], [-6.149, 3.548, 4.732], [-7.686, 0.884, 4.726], [-3.077, 3.552, 4.729], [-4.613, 0.89, 4.733], [-10.765, 4.446, 5.331], [-12.31, 1.781, 5.342], [-7.684, 4.435, 5.357], [-9.221, 1.778, 5.341], [-4.613, 4.442, 5.357], [-6.154, 1.772, 5.361], [-1.543, 4.439, 5.354], [-3.073, 1.778, 5.358], [-10.764, 4.45, 7.208], [-9.22, 1.78, 7.226], [-0.008, 1.785, 7.228], [-4.61, 4.442, 7.251], [-1.544, 4.442, 7.252], [-7.683, 4.431, 7.255], [-3.068, 1.782, 7.255], [-6.16, 1.766, 7.259], [-10.763, 2.672, 7.819], [-9.227, 5.332, 7.844], [-12.302, 5.333, 7.842], [-4.619, 2.66, 7.862], [-3.077, 0.011, 7.892], [-6.146, 5.315, 7.899], [-7.696, 2.658, 7.902], [-1.532, 2.672, 7.898], [-10.762, 2.682, 9.689], [-9.233, 5.332, 9.731], [-12.296, 0.011, 9.726], [-4.63, 2.651, 9.738], [-3.074, 0.031, 9.809], [-6.139, 5.299, 9.818], [-7.709, 2.653, 9.838], [-1.515, 2.686, 9.841], [-10.762, 4.442, 10.359], [-12.238, 1.761, 10.396], [-9.297, 1.753, 10.416], [-4.574, 4.389, 10.444], [-7.719, 4.458, 10.449], [-3.093, 1.843, 10.454], [-6.15, 1.755, 10.457], [-1.516, 4.498, 10.456], [-10.98, 1.541, 12.468], [-3.566, 3.32, 12.598], [-10.912, 4.212, 12.655], [-8.318, 5.03, 12.713], [-1.193, 5.208, 12.733], [-3.604, 0.684, 12.817], [-8.541, 2.398, 12.845], [-0.976, 2.639, 12.832], [-6.041, 1.56, 12.828], [-5.981, 4.175, 12.852], [-12.144, 1.008, 14.797], [-2.307, 1.709, 14.918], [-2.359, 4.347, 14.876], [-9.625, 0.989, 14.922], [-4.75, 5.112, 14.988], [-9.675, 3.673, 14.909], [-4.728, 2.458, 14.92], [-7.192, 3.096, 14.998], [-7.186, 0.435, 14.946], [-12.23, 3.703, 15.018], [-1.111, 2.79, 17.079], [-10.917, 5.027, 16.941], [-5.972, 4.061, 17.082], [-3.527, 0.78, 17.069], [-8.44, 1.983, 17.03], [-1.102, 0.146, 17.012], [-10.936, 2.337, 17.015], [-5.968, 1.401, 17.06], [-3.532, 3.436, 17.062], [-8.416, 4.654, 17.037], [-12.154, 1.341, 19.101], [-9.682, 3.463, 19.05], [-4.769, 2.392, 19.165], [-2.293, 4.5, 19.162], [-7.217, 0.298, 19.139], [-12.127, 4.019, 19.114], [-9.701, 0.793, 19.084], [-4.752, 5.059, 19.17], [-2.323, 1.822, 19.166], [-7.214, 2.952, 19.151], [-10.865, 5.19, 21.244], [-8.51, 1.745, 21.203], [-3.53, 0.776, 21.302], [-1.067, 2.978, 21.233], [-5.99, 3.982, 21.28], [-10.894, 2.483, 21.174], [-8.483, 4.457, 21.167], [-3.543, 3.437, 21.219], [-1.041, 0.339, 21.21], [-5.997, 1.283, 21.231]]}, "structure_relaxed_in_r2scan": {"lattice_angstrom": [[0.0, 5.327, 0.0], [-12.303, 0.0, 0.0], [3.51, 0.386, 36.87]], "species": ["Pd", "Pd", "Zn", "Zn", "Zn", "Zn", "Zn", "Pd", "Pd", "Pd", "Zn", "Zn", "Pd", "Pd", "Pd", "Pd", "Pd", "Pd", "Si", "Si", "Si", "Si", "Si", "Si", "Si", "Si", "C", "C", "C", "C", "C", "C", "C", "C", "Si", "Si", "Si", "Si", "Si", "Si", "Si", "Si", "C", "C", "C", "C", "C", "C", "C", "C", "Si", "Si", "Si", "Si", "Si", "Si", "Si", "Si", "C", "C", "C", "C", "C", "C", "C", "C", "Si", "Si", "Si", "Si", "Si", "Si", "Si", "Si", "C", "C", "C", "C", "C", "C", "C", "C", "Si", "Si", "Si", "Si", "Si", "Si", "Si", "Si", "C", "C", "C", "C", "C", "C", "C", "C", "Si", "Si", "Si", "Si", "Si", "Si", "Si", "Si", "C", "C", "C", "C", "C", "C", "C", "C", "Si", "Si", "Si", "Si", "Si", "Si", "Si", "Si", "C", "C", "C", "C", "C", "C", "C", "C", "Si", "Si", "Si", "Si", "Si", "Si", "Si", "Si", "C", "C", "C", "C", "C", "C", "C", "C", "Si", "Si", "Si", "Si", "Si", "Si", "Si", "Si", "Pd", "Pd", "Pd", "Pd", "Pd", "Zn", "Zn", "Zn", "Pd", "Zn", "Zn", "Pd", "Zn", "Pd", "Pd", "Zn", "Zn", "Pd", "Zn", "Pd", "Zn", "Zn", "Zn", "Zn", "Zn", "Pd", "Pd", "Pd", "Pd", "Pd", "Zn", "Zn", "Zn", "Zn", "Zn", "Pd", "Pd", "Pd", "Pd", "Pd", "Zn", "Zn", "Zn", "Zn", "Zn", "Pd", "Pd", "Pd", "Pd", "Pd"], "cartesian_positions_angstrom": [[-10.812, 2.406, -13.698], [-3.303, 3.749, -13.67], [-5.791, 4.223, -13.571], [-8.314, 1.871, -13.495], [-10.771, 5.06, -13.556], [-0.89, 3.113, -13.575], [-3.317, 1.126, -13.507], [-5.808, 1.56, -13.519], [-8.256, 4.595, -13.496], [-0.889, 0.436, -13.46], [-9.595, 3.393, -11.691], [-4.661, 2.957, -11.581], [-2.083, 2.493, -11.32], [-10.82, 1.05, -11.262], [-3.033, 5.114, -11.268], [-6.459, 5.307, -11.243], [-12.017, 3.66, -11.236], [-7.294, 2.672, -11.146], [-0.294, 1.611, -9.828], [-1.294, 4.696, -9.799], [-8.988, 1.462, -9.8], [-8.015, 4.476, -9.703], [-10.48, 4.62, -9.716], [-4.717, 4.79, -9.71], [-3.407, 1.593, -9.686], [-5.821, 1.661, -9.656], [-0.02, 1.795, -7.926], [-1.533, 4.444, -7.918], [-9.208, 1.771, -7.911], [-10.754, 4.464, -7.867], [-7.697, 4.413, -7.843], [-4.634, 4.434, -7.865], [-3.092, 1.751, -7.841], [-6.145, 1.758, -7.814], [-12.305, 3.558, -7.288], [-10.772, 0.915, -7.274], [-3.069, 3.546, -7.284], [-1.533, 0.887, -7.247], [-9.229, 3.537, -7.237], [-7.694, 0.872, -7.226], [-6.163, 3.537, -7.232], [-4.616, 0.874, -7.17], [-12.304, 3.555, -5.375], [-1.535, 0.888, -5.353], [-9.233, 3.544, -5.346], [-10.769, 0.897, -5.367], [-6.152, 3.548, -5.34], [-7.694, 0.882, -5.338], [-3.074, 3.552, -5.37], [-4.614, 0.881, -5.307], [-10.771, 4.442, -4.734], [-12.303, 1.782, -4.731], [-7.693, 4.433, -4.72], [-9.234, 1.773, -4.721], [-4.611, 4.429, -4.716], [-6.157, 1.773, -4.712], [-1.536, 4.439, -4.733], [-3.07, 1.778, -4.722], [-10.765, 4.44, -2.836], [-12.303, 1.776, -2.836], [-7.69, 4.44, -2.836], [-9.227, 1.776, -2.836], [-4.614, 4.44, -2.836], [-6.152, 1.776, -2.836], [-1.538, 4.44, -2.836], [-3.076, 1.776, -2.836], [-9.227, 5.327, -2.205], [-10.765, 2.664, -2.205], [-6.152, 5.327, -2.205], [-7.69, 2.664, -2.205], [-3.076, 5.327, -2.205], [-4.614, 2.664, -2.205], [0.0, 0.0, -2.205], [-1.538, 2.664, -2.205], [-9.227, 5.327, -0.312], [-10.765, 2.664, -0.312], [-6.152, 5.327, -0.312], [-7.69, 2.664, -0.312], [-3.076, 5.327, -0.312], [-4.614, 2.664, -0.312], [0.0, 0.0, -0.312], [-1.538, 2.664, -0.312], [-10.765, 4.44, 0.312], [-12.303, 1.776, 0.312], [-7.69, 4.44, 0.312], [-9.227, 1.776, 0.312], [-4.614, 4.44, 0.312], [-6.152, 1.776, 0.312], [-1.538, 4.44, 0.312], [-3.076, 1.776, 0.312], [-10.765, 4.44, 2.199], [-12.303, 1.776, 2.199], [-7.69, 4.44, 2.199], [-9.227, 1.776, 2.199], [-4.614, 4.44, 2.199], [-6.152, 1.776, 2.199], [-1.538, 4.44, 2.199], [-3.076, 1.776, 2.199], [-12.303, 3.552, 2.83], [-1.538, 0.888, 2.83], [-9.227, 3.552, 2.83], [-10.765, 0.888, 2.83], [-6.152, 3.552, 2.83], [-7.69, 0.888, 2.83], [-3.076, 3.552, 2.83], [-4.614, 0.888, 2.83], [-12.309, 3.555, 4.721], [-1.543, 0.887, 4.722], [-9.227, 3.552, 4.72], [-10.768, 0.893, 4.719], [-6.152, 3.548, 4.728], [-7.692, 0.882, 4.722], [-3.079, 3.552, 4.723], [-4.616, 0.89, 4.728], [-10.767, 4.444, 5.337], [-12.311, 1.779, 5.344], [-7.689, 4.434, 5.358], [-9.225, 1.777, 5.346], [-4.616, 4.442, 5.355], [-6.16, 1.77, 5.359], [-1.546, 4.44, 5.355], [-3.076, 1.779, 5.356], [-10.77, 4.448, 7.211], [-9.227, 1.777, 7.231], [-0.012, 1.782, 7.228], [-4.615, 4.442, 7.241], [-1.549, 4.444, 7.249], [-7.691, 4.431, 7.252], [-3.073, 1.785, 7.247], [-6.168, 1.766, 7.251], [-10.771, 2.671, 7.829], [-9.232, 5.329, 7.856], [-12.308, 5.331, 7.853], [-4.628, 2.661, 7.857], [-3.084, 0.014, 7.888], [-6.152, 5.314, 7.897], [-7.7, 2.66, 7.908], [-1.535, 2.674, 7.9], [-10.778, 2.689, 9.697], [-9.244, 5.336, 9.744], [-12.306, 0.009, 9.734], [-4.646, 2.652, 9.723], [-3.08, 0.035, 9.802], [-6.146, 5.298, 9.812], [-7.712, 2.659, 9.838], [-1.526, 2.691, 9.83], [-10.775, 4.446, 10.369], [-12.26, 1.763, 10.412], [-9.304, 1.768, 10.411], [-4.577, 4.389, 10.421], [-7.722, 4.461, 10.462], [-3.107, 1.849, 10.429], [-6.155, 1.756, 10.468], [-1.531, 4.495, 10.48], [-10.983, 1.608, 12.497], [-3.535, 3.353, 12.62], [-10.874, 4.28, 12.673], [-8.266, 4.946, 12.753], [-1.144, 5.238, 12.761], [-3.541, 0.712, 12.775], [-8.508, 2.31, 12.818], [-0.98, 2.659, 12.791], [-5.992, 1.52, 12.853], [-5.934, 4.157, 12.796], [-12.137, 1.028, 14.833], [-2.299, 1.729, 14.91], [-2.343, 4.368, 14.867], [-9.631, 0.91, 14.91], [-4.736, 5.124, 14.948], [-9.675, 3.582, 14.911], [-4.713, 2.471, 14.913], [-7.172, 3.125, 14.947], [-7.178, 0.452, 14.953], [-12.227, 3.698, 14.993], [-1.096, 2.792, 17.078], [-10.918, 5.01, 16.942], [-5.966, 4.076, 17.068], [-3.522, 0.782, 17.059], [-8.433, 1.963, 16.996], [-1.106, 0.137, 16.994], [-10.928, 2.325, 16.998], [-5.953, 1.424, 17.034], [-3.523, 3.444, 17.039], [-8.418, 4.625, 17.014], [-12.148, 1.323, 19.085], [-9.684, 3.461, 19.038], [-4.761, 2.405, 19.156], [-2.292, 4.498, 19.157], [-7.214, 0.286, 19.109], [-12.13, 4.006, 19.108], [-9.688, 0.798, 19.065], [-4.744, 5.069, 19.144], [-2.315, 1.826, 19.145], [-7.22, 2.938, 19.126], [-10.873, 5.167, 21.207], [-8.499, 1.764, 21.183], [-3.529, 0.781, 21.302], [-1.067, 2.976, 21.232], [-5.987, 3.969, 21.25], [-10.898, 2.461, 21.164], [-8.473, 4.474, 21.154], [-3.537, 3.44, 21.216], [-1.046, 0.34, 21.201], [-6.001, 1.272, 21.211]]}}, {"contact_face": "(110)", "contact_strains_percent": [5.8, -0.8], "area_angstrom2": 57.4, "formula": "C63Pd28Si70Zn24", "electron_barrier_eV": 1.68, "hole_barrier_eV": 1.45, "interface_energy_J_per_m2": 1.8, "rough_electron_barrier_at_the_opposite_face_eV": 1.39, "k_mesh": [6, 4, 1], "largest_force_eV_per_angstrom": 0.097, "relaxation_settled": true, "thickest_mixed_layer_angstrom": 0.0, "contact_atoms": 52, "contact_atoms_over_3.6_angstrom_from_the_semiconductors": 35, "structure_from_the_learned_potential": {"lattice_angstrom": [[0.0, 5.327, 0.0], [-10.765, -2.664, 0.0], [4.476, 2.077, 38.346]], "species": ["Pd", "Zn", "Zn", "Zn", "Pd", "Zn", "Pd", "Pd", "Pd", "Pd", "Pd", "Pd", "Si", "Si", "Si", "Si", "Si", "Si", "Si", "C", "C", "C", "C", "C", "C", "C", "Si", "Si", "Si", "Si", "Si", "Si", "Si", "C", "C", "C", "C", "C", "C", "C", "Si", "Si", "Si", "Si", "Si", "Si", "Si", "C", "C", "C", "C", "C", "C", "C", "Si", "Si", "Si", "Si", "Si", "Si", "Si", "C", "C", "C", "C", "C", "C", "C", "Si", "Si", "Si", "Si", "Si", "Si", "Si", "C", "C", "C", "C", "C", "C", "C", "Si", "Si", "Si", "Si", "Si", "Si", "Si", "C", "C", "C", "C", "C", "C", "C", "Si", "Si", "Si", "Si", "Si", "Si", "Si", "C", "C", "C", "C", "C", "C", "C", "Si", "Si", "Si", "Si", "Si", "Si", "Si", "C", "C", "C", "C", "C", "C", "C", "Si", "Si", "Si", "Si", "Si", "Si", "Si", "C", "C", "C", "C", "C", "C", "C", "Si", "Si", "Si", "Si", "Si", "Si", "Si", "Pd", "Pd", "Zn", "Zn", "Zn", "Zn", "Pd", "Pd", "Zn", "Zn", "Pd", "Pd", "Pd", "Pd", "Zn", "Zn", "Zn", "Zn", "Zn", "Zn", "Pd", "Pd", "Pd", "Pd", "Zn", "Zn", "Zn", "Zn", "Pd", "Pd", "Pd", "Pd", "Zn", "Zn", "Zn", "Zn", "Pd", "Pd", "Pd", "Pd"], "cartesian_positions_angstrom": [[-1.582, 3.297, -15.84], [-7.039, 2.21, -15.633], [-1.624, 0.7, -15.664], [-9.65, 0.157, -15.651], [-7.05, -0.399, -15.61], [-4.127, 4.053, -15.41], [-9.722, 2.791, -15.595], [-4.931, 0.685, -13.731], [-0.249, 1.895, -13.701], [-5.919, 3.363, -13.66], [-8.336, 1.284, -13.563], [-1.301, 4.582, -13.55], [-6.628, -0.106, -12.344], [-3.024, 0.233, -12.348], [-10.27, 2.736, -12.328], [-4.271, 2.525, -12.278], [-1.909, 2.688, -12.246], [-9.194, -0.334, -12.16], [-7.76, 2.992, -12.131], [-6.208, -0.002, -10.452], [-3.076, 0.012, -10.443], [-10.707, 2.66, -10.435], [-4.604, 2.631, -10.407], [-1.552, 2.664, -10.385], [-9.248, -0.006, -10.319], [-7.672, 2.671, -10.303], [-4.628, -0.891, -9.845], [-1.52, 4.45, -9.822], [-6.143, 1.762, -9.777], [-0.016, 1.767, -9.762], [-3.075, 1.769, -9.738], [-9.216, 1.771, -9.728], [-7.7, -0.882, -9.696], [-4.62, -0.888, -7.93], [-1.533, 4.448, -7.913], [-6.146, 1.765, -7.885], [-0.011, 1.769, -7.874], [-3.077, 1.768, -7.867], [-9.226, 1.775, -7.854], [-7.688, -0.884, -7.834], [-3.076, 3.557, -7.269], [-6.142, 3.546, -7.247], [-4.614, 0.878, -7.248], [-0.007, 3.551, -7.245], [-1.539, 0.882, -7.238], [-9.234, -1.775, -7.225], [-7.684, 0.892, -7.221], [-1.538, 0.884, -5.349], [-9.229, -1.774, -5.341], [-10.769, 0.888, -5.352], [-6.145, 3.55, -5.354], [-7.687, 0.892, -5.339], [-3.076, 3.552, -5.367], [-4.614, 0.882, -5.355], [-10.768, -0.887, -4.721], [-7.687, -0.889, -4.722], [-9.23, 1.776, -4.72], [-4.61, -0.89, -4.724], [-6.148, 1.776, -4.721], [-1.541, 4.438, -4.724], [-3.077, 1.775, -4.729], [-10.765, -0.888, -2.836], [-7.69, -0.888, -2.836], [-9.227, 1.776, -2.836], [-4.614, -0.888, -2.836], [-6.152, 1.776, -2.836], [-1.538, 4.44, -2.836], [-3.076, 1.776, -2.836], [-9.227, 0.0, -2.205], [-6.152, 0.0, -2.205], [-7.69, 2.664, -2.205], [-3.076, 0.0, -2.205], [-4.614, 2.664, -2.205], [0.0, 0.0, -2.205], [-1.538, 2.664, -2.205], [-9.227, 0.0, -0.312], [-6.152, 0.0, -0.312], [-7.69, 2.664, -0.312], [-3.076, 0.0, -0.312], [-4.614, 2.664, -0.312], [0.0, 0.0, -0.312], [-1.538, 2.664, -0.312], [-10.765, -0.888, 0.312], [-7.69, -0.888, 0.312], [-9.227, 1.776, 0.312], [-4.614, -0.888, 0.312], [-6.152, 1.776, 0.312], [-1.538, 4.44, 0.312], [-3.076, 1.776, 0.312], [-10.765, -0.888, 2.199], [-7.69, -0.888, 2.199], [-9.227, 1.776, 2.199], [-4.614, -0.888, 2.199], [-6.152, 1.776, 2.199], [-1.538, 4.44, 2.199], [-3.076, 1.776, 2.199], [-1.538, 0.888, 2.83], [-9.227, -1.776, 2.83], [-10.765, 0.888, 2.83], [-6.152, 3.552, 2.83], [-7.69, 0.888, 2.83], [-3.076, 3.552, 2.83], [-4.614, 0.888, 2.83], [-1.538, 0.886, 4.729], [-9.227, -1.769, 4.722], [-10.77, 0.892, 4.726], [-6.147, 3.551, 4.727], [-7.689, 0.89, 4.72], [-3.076, 3.55, 4.732], [-4.61, 0.889, 4.73], [-10.769, -0.884, 5.345], [-7.684, -0.886, 5.342], [-9.228, 1.782, 5.337], [-4.612, -0.886, 5.356], [-6.151, 1.772, 5.348], [-1.542, 4.438, 5.36], [-3.071, 1.775, 5.358], [-9.228, 1.786, 7.218], [-7.682, -0.887, 7.228], [-0.006, 1.784, 7.234], [-6.154, 1.764, 7.238], [-4.611, -0.886, 7.253], [-3.068, 1.779, 7.258], [-1.543, 4.439, 7.261], [-9.223, 0.007, 7.827], [-4.621, 2.657, 7.856], [-7.687, 2.666, 7.857], [0.001, 5.336, 7.857], [-6.152, -0.01, 7.889], [-3.078, 0.008, 7.897], [-1.532, 2.666, 7.906], [-9.22, 0.018, 9.696], [-4.64, 2.643, 9.734], [-7.686, 2.663, 9.745], [-10.755, -2.647, 9.744], [-6.152, -0.035, 9.819], [-3.081, 0.023, 9.818], [-1.522, 2.678, 9.852], [-9.218, 1.777, 10.353], [-7.744, -0.904, 10.423], [-6.174, 1.758, 10.437], [-10.689, -0.897, 10.427], [-4.594, -0.944, 10.44], [-3.112, 1.833, 10.461], [-1.513, 4.492, 10.462], [-9.25, -0.886, 12.565], [-3.872, 3.18, 12.586], [-1.126, 2.451, 12.73], [-3.856, 0.499, 12.757], [-6.59, -1.397, 12.786], [-9.187, 1.802, 12.762], [-6.376, 1.345, 12.788], [-1.276, -0.275, 12.764], [-7.902, 0.165, 14.686], [-10.554, -1.839, 14.674], [-5.198, -0.468, 14.806], [-2.51, 1.524, 14.751], [-10.547, 0.815, 14.762], [-7.906, 2.831, 14.805], [-2.577, 4.141, 14.734], [-5.125, 2.24, 14.817], [-6.557, -1.512, 16.801], [-3.81, 0.581, 16.782], [-9.254, 1.803, 16.763], [-1.16, 2.505, 16.737], [-6.57, 1.143, 16.743], [-3.792, 3.24, 16.812], [-9.254, -0.857, 16.75], [-1.16, -0.153, 16.696], [-5.202, 2.195, 18.733], [-2.433, 4.295, 18.796], [-7.919, 0.098, 18.763], [-10.614, -1.855, 18.734], [-5.148, -0.455, 18.726], [-2.451, 1.614, 18.802], [-7.948, 2.746, 18.779], [-10.624, 0.814, 18.768], [-3.864, 0.581, 20.775], [-1.076, 2.649, 20.913], [-6.497, -1.503, 20.689], [-9.396, 1.691, 20.831], [-3.829, 3.26, 20.706], [-1.122, -0.011, 20.856], [-6.526, 1.113, 20.681], [-9.31, -0.924, 20.766]]}, "structure_relaxed_in_r2scan": {"lattice_angstrom": [[0.0, 5.327, 0.0], [-10.765, -2.664, 0.0], [4.49, 2.054, 38.305]], "species": ["Pd", "Zn", "Zn", "Zn", "Pd", "Zn", "Pd", "Pd", "Pd", "Pd", "Pd", "Pd", "Si", "Si", "Si", "Si", "Si", "Si", "Si", "C", "C", "C", "C", "C", "C", "C", "Si", "Si", "Si", "Si", "Si", "Si", "Si", "C", "C", "C", "C", "C", "C", "C", "Si", "Si", "Si", "Si", "Si", "Si", "Si", "C", "C", "C", "C", "C", "C", "C", "Si", "Si", "Si", "Si", "Si", "Si", "Si", "C", "C", "C", "C", "C", "C", "C", "Si", "Si", "Si", "Si", "Si", "Si", "Si", "C", "C", "C", "C", "C", "C", "C", "Si", "Si", "Si", "Si", "Si", "Si", "Si", "C", "C", "C", "C", "C", "C", "C", "Si", "Si", "Si", "Si", "Si", "Si", "Si", "C", "C", "C", "C", "C", "C", "C", "Si", "Si", "Si", "Si", "Si", "Si", "Si", "C", "C", "C", "C", "C", "C", "C", "Si", "Si", "Si", "Si", "Si", "Si", "Si", "C", "C", "C", "C", "C", "C", "C", "Si", "Si", "Si", "Si", "Si", "Si", "Si", "Pd", "Pd", "Zn", "Zn", "Zn", "Zn", "Pd", "Pd", "Zn", "Zn", "Pd", "Pd", "Pd", "Pd", "Zn", "Zn", "Zn", "Zn", "Zn", "Zn", "Pd", "Pd", "Pd", "Pd", "Zn", "Zn", "Zn", "Zn", "Pd", "Pd", "Pd", "Pd", "Zn", "Zn", "Zn", "Zn", "Pd", "Pd", "Pd", "Pd"], "cartesian_positions_angstrom": [[-1.593, 3.324, -15.834], [-7.104, 2.241, -15.605], [-1.619, 0.738, -15.665], [-9.65, 0.16, -15.659], [-7.049, -0.374, -15.571], [-4.113, 4.011, -15.379], [-9.76, 2.796, -15.577], [-4.939, 0.666, -13.728], [-0.227, 1.946, -13.696], [-5.907, 3.335, -13.661], [-8.419, 1.286, -13.553], [-1.275, 4.621, -13.556], [-6.645, -0.122, -12.362], [-3.029, 0.203, -12.331], [-10.266, 2.766, -12.326], [-4.258, 2.505, -12.284], [-1.889, 2.738, -12.249], [-9.17, -0.355, -12.131], [-7.756, 2.979, -12.132], [-6.212, -0.007, -10.462], [-3.072, 0.015, -10.434], [-10.702, 2.668, -10.43], [-4.596, 2.624, -10.413], [-1.55, 2.668, -10.384], [-9.243, -0.007, -10.302], [-7.669, 2.67, -10.302], [-4.63, -0.895, -9.854], [-1.514, 4.452, -9.82], [-6.14, 1.757, -9.789], [-0.014, 1.773, -9.756], [-3.072, 1.773, -9.734], [-9.213, 1.773, -9.728], [-7.696, -0.886, -9.689], [-4.62, -0.89, -7.93], [-1.53, 4.448, -7.908], [-6.143, 1.762, -7.887], [-0.01, 1.769, -7.867], [-3.074, 1.769, -7.863], [-9.224, 1.775, -7.85], [-7.685, -0.886, -7.829], [-3.075, 3.557, -7.273], [-6.14, 3.542, -7.25], [-4.614, 0.876, -7.253], [-0.004, 3.551, -7.245], [-1.538, 0.882, -7.238], [-9.233, -1.776, -7.226], [-7.682, 0.892, -7.225], [-1.538, 0.884, -5.347], [-9.229, -1.775, -5.339], [-10.769, 0.887, -5.35], [-6.144, 3.548, -5.353], [-7.687, 0.891, -5.339], [-3.076, 3.554, -5.367], [-4.614, 0.881, -5.356], [-10.768, -0.888, -4.721], [-7.686, -0.889, -4.724], [-9.229, 1.775, -4.721], [-4.611, -0.89, -4.726], [-6.147, 1.774, -4.722], [-1.54, 4.438, -4.725], [-3.077, 1.775, -4.73], [-10.765, -0.888, -2.836], [-7.69, -0.888, -2.836], [-9.227, 1.776, -2.836], [-4.614, -0.888, -2.836], [-6.152, 1.776, -2.836], [-1.538, 4.44, -2.836], [-3.076, 1.776, -2.836], [-9.227, 0.0, -2.205], [-6.152, 0.0, -2.205], [-7.69, 2.664, -2.205], [-3.076, 0.0, -2.205], [-4.614, 2.664, -2.205], [0.0, 0.0, -2.205], [-1.538, 2.664, -2.205], [-9.227, 0.0, -0.312], [-6.152, 0.0, -0.312], [-7.69, 2.664, -0.312], [-3.076, 0.0, -0.312], [-4.614, 2.664, -0.312], [0.0, 0.0, -0.312], [-1.538, 2.664, -0.312], [-10.765, -0.888, 0.312], [-7.69, -0.888, 0.312], [-9.227, 1.776, 0.312], [-4.614, -0.888, 0.312], [-6.152, 1.776, 0.312], [-1.538, 4.44, 0.312], [-3.076, 1.776, 0.312], [-10.765, -0.888, 2.199], [-7.69, -0.888, 2.199], [-9.227, 1.776, 2.199], [-4.614, -0.888, 2.199], [-6.152, 1.776, 2.199], [-1.538, 4.44, 2.199], [-3.076, 1.776, 2.199], [-1.538, 0.888, 2.83], [-9.227, -1.776, 2.83], [-10.765, 0.888, 2.83], [-6.152, 3.552, 2.83], [-7.69, 0.888, 2.83], [-3.076, 3.552, 2.83], [-4.614, 0.888, 2.83], [-1.538, 0.885, 4.727], [-9.228, -1.771, 4.721], [-10.768, 0.89, 4.725], [-6.148, 3.55, 4.724], [-7.689, 0.888, 4.716], [-3.075, 3.551, 4.728], [-4.609, 0.888, 4.725], [-10.768, -0.885, 5.351], [-7.685, -0.887, 5.346], [-9.226, 1.78, 5.341], [-4.612, -0.885, 5.356], [-6.152, 1.769, 5.348], [-1.541, 4.438, 5.362], [-3.07, 1.776, 5.358], [-9.224, 1.782, 7.219], [-7.684, -0.888, 7.23], [-0.004, 1.78, 7.239], [-6.154, 1.762, 7.231], [-4.61, -0.885, 7.246], [-3.067, 1.778, 7.253], [-1.543, 4.44, 7.262], [-9.223, 0.006, 7.842], [-4.622, 2.659, 7.849], [-7.684, 2.664, 7.862], [0.005, 5.33, 7.867], [-6.151, -0.012, 7.89], [-3.079, 0.009, 7.901], [-1.53, 2.667, 7.909], [-9.218, 0.016, 9.718], [-4.639, 2.647, 9.716], [-7.677, 2.66, 9.746], [-10.748, -2.657, 9.747], [-6.146, -0.032, 9.817], [-3.074, 0.026, 9.824], [-1.519, 2.682, 9.849], [-9.209, 1.782, 10.371], [-7.73, -0.909, 10.423], [-6.161, 1.766, 10.443], [-10.699, -0.906, 10.433], [-4.588, -0.944, 10.429], [-3.111, 1.841, 10.438], [-1.506, 4.491, 10.482], [-9.292, -0.883, 12.61], [-3.924, 3.166, 12.606], [-1.143, 2.526, 12.704], [-3.836, 0.488, 12.729], [-6.627, -1.456, 12.756], [-9.176, 1.814, 12.746], [-6.376, 1.284, 12.801], [-1.235, -0.193, 12.789], [-7.905, 0.165, 14.687], [-10.553, -1.829, 14.698], [-5.206, -0.493, 14.776], [-2.513, 1.543, 14.739], [-10.534, 0.822, 14.742], [-7.925, 2.838, 14.796], [-2.57, 4.157, 14.687], [-5.146, 2.219, 14.81], [-6.551, -1.505, 16.783], [-3.823, 0.577, 16.753], [-9.265, 1.801, 16.753], [-1.155, 2.506, 16.718], [-6.564, 1.148, 16.748], [-3.786, 3.246, 16.78], [-9.258, -0.85, 16.762], [-1.178, -0.16, 16.691], [-5.184, 2.212, 18.709], [-2.438, 4.282, 18.787], [-7.925, 0.1, 18.755], [-10.625, -1.86, 18.725], [-5.139, -0.444, 18.712], [-2.459, 1.594, 18.781], [-7.947, 2.76, 18.751], [-10.642, 0.811, 18.763], [-3.86, 0.575, 20.778], [-1.095, 2.636, 20.905], [-6.492, -1.498, 20.662], [-9.37, 1.696, 20.78], [-3.827, 3.253, 20.686], [-1.117, -0.024, 20.86], [-6.515, 1.128, 20.639], [-9.323, -0.925, 20.754]]}}], "notes_on_the_results": {"notes": ["the search could add or remove atoms at the chemical potentials given, as if from a reservoir, and the interface energy includes what that gained; had the two crystals been their only source, with pure elements left over, the same cells would give 2.49 J/m², or less if those elements reacted in turn"]}, "run_times": ["structure search with the learned potential PET-MAD, 4 runs (185 to 204 atoms): 841 to 1,302 s each on 16 vCPUs (AMD EPYC).", "r²SCAN relaxation in our DFT code, 3 runs (185 to 204 atoms): 304 to 765 s each on 16 vCPUs (Intel Xeon).", "r²SCAN single point in our DFT code (187 atoms): 589 s on 16 vCPUs (AMD EPYC).", "r²SCAN single point in our DFT code, 2 runs (185 to 204 atoms): 176 to 352 s each on 16 vCPUs (AMD EPYC, Intel Xeon)."]}